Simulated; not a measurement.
{"material": "amorphous Ge₂₉As₂₂Se₂₇S₂₂", "nominal_atomic_percent": {"As": 22.0, "Ge": 29.0, "S": 22.0, "Se": 27.0}, "how_its_cells_were_made": "A learned potential (a NEP) cooled 6 melts of about 100 atoms (starting temperature 1200 K) at 0.7 K/ps, under 0.3 GPa, and another, PET-MAD, annealed them. VASP, in r²SCAN+rVV10 without spin, then relaxed each glass's atoms and volume at 0 K. The melts were cooled under a load, which was chosen to bring six trial glasses near their measured densities. So fast a quench leaves more disorder than a real glass has, and the composition may really crystallise or unmix.", "cell": "Number 2 of 6. One cell's values scatter about the glass's.", "atoms_in_the_cell": {"As": 22, "Ge": 29, "S": 22, "Se": 27}, "structure": {"method": "A learned potential's quench, last relaxed in r²SCAN+rVV10 by our DFT code.", "cubic_cell_side_angstrom": 13.949, "positions_angstrom": {"As": [[6.08, 4.01, 3.45], [1.82, 12.85, 2.2], [11.89, 9.54, 2.45], [8.95, 12.78, 8.12], [6.54, 6.36, 2.63], [0.92, 8.34, 4.74], [6.78, 12.78, 9.38], [4.53, 3.09, 1.67], [10.42, 6.56, 1.65], [0.69, 5.9, 4.57], [9.66, 10.77, 5.41], [5.14, 11.25, 8.25], [2.95, 1.07, 7.39], [9.29, 1.22, 8.64], [9.99, 8.25, 10.42], [0.67, 6.13, 2.11], [9.62, 8.89, 1.83], [8.18, 12.79, 5.71], [6.57, 7.64, 4.75], [12.8, 2.05, 12.25], [12.3, 8.15, 11.45], [11.62, 13.94, 11.55]], "Ge": [[11.19, 13.1, 1.74], [11.22, 11.55, 3.67], [8.24, 9.42, 3.83], [2.23, 9.04, 9.15], [1.84, 2.92, 3.7], [12.18, 4.87, 9.62], [0.77, 12.81, 8.83], [1.61, 11.23, 12.43], [8.74, 5.49, 3.03], [3.42, 6.2, 8.61], [10.22, 5.09, 12.49], [6.57, 2.6, 13.11], [9.55, 2.17, 6.4], [4.95, 10.32, 13.05], [5.1, 3.72, 8.43], [12.49, 8.19, 4.4], [7.55, 10.85, 10.77], [11.65, 1.0, 9.28], [11.53, 7.93, 6.7], [9.44, 5.19, 5.42], [2.32, 9.25, 1.2], [5.42, 10.73, 4.68], [9.73, 0.92, 12.9], [13.91, 13.86, 3.48], [0.6, 12.83, 0.13], [13.55, 8.47, 9.26], [6.34, 5.07, 11.39], [6.77, 7.53, 11.61], [3.59, 12.68, 6.89]], "S": [[2.32, 0.32, 9.51], [6.51, 10.43, 6.66], [6.66, 8.93, 9.91], [8.92, 7.57, 12.35], [6.9, 3.67, 9.76], [5.94, 1.47, 0.93], [2.41, 7.59, 7.29], [0.53, 1.56, 4.93], [1.6, 11.6, 7.14], [4.11, 12.5, 4.72], [7.8, 1.24, 11.82], [6.9, 11.07, 3.04], [3.66, 11.27, 11.47], [11.96, 9.66, 8.02], [6.95, 11.26, 12.91], [12.99, 12.29, 4.82], [7.77, 4.56, 13.14], [1.24, 9.15, 13.17], [5.32, 5.72, 7.48], [4.0, 10.75, 1.06], [12.8, 13.55, 7.92], [12.32, 0.97, 2.29]], "Se": [[13.05, 5.85, 11.64], [2.91, 6.97, 1.57], [5.38, 8.02, 13.44], [5.29, 1.57, 7.42], [13.1, 6.32, 7.88], [9.31, 7.1, 6.9], [4.6, 3.78, 12.41], [3.27, 7.27, 10.67], [2.76, 4.72, 4.93], [4.44, 8.67, 4.26], [11.85, 6.03, 3.54], [9.71, 0.46, 4.79], [9.93, 10.64, 10.93], [2.86, 3.91, 9.13], [13.94, 11.44, 10.63], [13.22, 2.84, 9.0], [7.75, 3.7, 6.3], [12.36, 11.88, 0.03], [0.91, 3.76, 1.66], [10.92, 2.77, 13.85], [11.26, 3.7, 5.83], [0.8, 1.11, 13.21], [9.9, 4.63, 10.0], [3.69, 1.54, 3.29], [8.2, 3.24, 2.5], [9.08, 13.52, 0.8], [1.19, 10.38, 2.96]]}}, "density": {"method": "The volume that VASP's r²SCAN+rVV10 gave after the learned potential's quench.", "known_error": "It was about 4% under the measured density in 32 chalcogenide glasses and films.", "g_per_cm3": 4.03}, "thermal_conductivity": {"method": "Calculated by the harmonic theory of Allen and Feldman, in r²SCAN+rVV10 without spin, by our plane-wave PAW DFT code. That relaxed the cell's atoms again at its volume, to 0.003 eV/Å, and found its force constants by perturbation theory, at 300 eV and Γ. They were interpolated to 4×4×4 wavevectors, with the long-ranged forces of the Born charges. A mode's diffusivity sums its couplings to the others by the heat flux, and we gave that sum's delta function a Gaussian's standard deviation of 0.5 meV, which is four spacings of the lower half of the modes. The modes have Bose–Einstein statistics, and the structure is frozen at every temperature. Anharmonicity, the long free paths of sound waves, any electrons' heat and a film's interfaces are left out.", "known_error": "It usually reads low, and it failed its check on changes. For about 35 chalcogenide glasses and films at room temperature, it gave a median of about 0.75 of the measured value, and 0.6 to 1.15 for eight in ten. Most bulk selenides read about 0.7, as did Ge₂Sb₂Te₅, the best-measured film, while one laboratory's films and two Te-rich glasses mostly read high. It followed the changes among bulk Ge–Ga–Se glasses, but among like tellurides it did worse than assuming none. Other temperatures are unchecked, and many such glasses soften or crystallise below 600 K.", "at_300_k_w_per_m_k": 0.184, "along_x_y_and_z_at_300_k_w_per_m_k": [0.19, 0.209, 0.151], "by_temperature_w_per_m_k": {"100 K": 0.16, "150 K": 0.173, "200 K": 0.179, "250 K": 0.182, "300 K": 0.184, "400 K": 0.185, "500 K": 0.186, "600 K": 0.187}}, "dielectric_response": {"method": "Perturbation theory in r²SCAN+rVV10 by our DFT code, on one shifted k-point, with the ions' part from the harmonic modes at Γ. One soft mode can dominate that part in a cell.", "known_error": "These weren't checked against measurements, and defect levels in a quenched cell's gap can inflate them. In 99 chalcogenide cells the electronic constant was a median 6% above that of a method in VASP, and the static one 9%.", "electronic_dielectric_constant": 8.12, "static_dielectric_constant": 13.3, "mean_born_charges_e": {"As": 0.32, "Ge": 2.28, "S": -1.66, "Se": -1.36}}, "run_times": ["r²SCAN+rVV10 relaxation, perturbation theory with a field and Allen–Feldman sums in our DFT code (100 atoms): 791 s on 16 vCPUs (AMD EPYC)."]}